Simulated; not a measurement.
{"formula": "CaC4O4", "space_group": "I4_1/amd", "property": "large polarons", "method": {"name": "r²SCAN, by Fröhlich's model and Feynman's solution of it, from the band masses, the Born charges and the vibrations at Γ", "program": "dft", "known_error": "In our tests on six simple semiconductors and halides, the electrons' coupling lay within 20% of the value that follows from measurements in five (listed by Devreese, arXiv:cond-mat/0004497) and was half of it in CuCl (whose measured phonon we took from memory), and holes, edges of d or f bands and compounds of Pb, Bi or Po weren't tested."}, "notes": ["Masses are in electron masses, at the polar phonons' energy from each band edge, and α is the Fröhlich coupling. The model leaves out short-range forces, which can trap a carrier whatever its α.", "Here k is in the reciprocal vectors of the cell that is given.", "The remaining notes are on the crystal's structure and ground state.", "The gap in r²SCAN is typically 20 to 30% too narrow, by our tests."], "values": {"electron_frohlich_coupling": 6.04, "electron_polaron_binding_meV": null, "electron_polaron_mass_m_e": null, "hole_frohlich_coupling": 8.05, "hole_polaron_binding_meV": null, "hole_polaron_mass_m_e": null, "mean_longitudinal_polar_phonon_meV": 45}, "structure": {"origin_choice": 2, "cell": {"a": 6.9, "c": 10.211}, "sites": [["Ca", "4a", 0, 0.75, 0.125], ["C", "8e", 0, 0.25, 0.1749], ["C", "8e", 0, 0.25, 0.3159], ["O", "16h", 0, 0.0901, 0.1162]], "relaxed_in": "r²SCAN", "starting_structure": "a calculated one from the Materials Project"}, "ground_state": {"method": "r²SCAN", "program": "dft", "energy_above_hull_meV_per_atom": 352, "magnetic_order": "none"}, "notes_on_the_results": {"notes": ["ε∞ is 2.80 and ε₀ is 7.05, and 1/ε∞ − 1/ε₀, as a mean over directions, is 0.209. The longitudinal polar modes that screen most lie between 21 and 200 meV. One mean stands for them only roughly.", "Electrons, at the zone-boundary point k = (0, 0, 1): the conductivity mass is 2.4, and α uses ⟨√m⟩² = 2.4, over 2 bands. Summed over the polar modes, α is 6.04, and with a mean phonon of 45 meV the length √(ħ/2mω) is 5.9 Å. The polaron is bound by 307 meV, and its mass is 19. With the band's anisotropy, the coupling adds to the polaron's mass, to first order, as α = 6.78 would in a round band. The bands' mixing, which is left out, would make the polaron heavier. By direction and band, the masses run from about 1.4 to 6.5 or more, so one mass stands for them only roughly. The polaron's binding and mass count as no value, since so strongly coupled a carrier may well trap itself and hop, which a large polaron's model doesn't describe.", "Holes, at a point near k = (0.36, 0, 0): the conductivity mass is 4.0, and α uses ⟨√m⟩² = 4.3. Summed over the polar modes, α is 8.05, and with a mean phonon of 45 meV the length √(ħ/2mω) is 4.4 Å. The polaron is bound by 444 meV, and its mass is 230. With the band's anisotropy, the coupling adds to the polaron's mass, to first order, as α = 10.25 would in a round band. By direction and band, the masses run from about 1.9 to 20 or more, so one mass stands for them only roughly. The polaron's binding and mass count as no value, since so strongly coupled a carrier may well trap itself and hop, which a large polaron's model doesn't describe.", "Each band within 0.12 eV of an edge is calculated out to 0.4 Å⁻¹ from it, and interpolated smoothly between the calculated directions. The conductivity mass is from the carriers' mean squared speed in those bands, by Boltzmann's weights. Their kT is set to two fifths of the phonons' energy, so that a parabolic band's current would be carried at that energy.", "For the coupling and the range of masses, a band is taken as a parabola in each direction, which understates α and the polaron's mass where it flattens further out. Where it doesn't reach the phonons' energy, the parabola is fitted where it comes nearest to that, and is rough. In the coupling, a split-off band counts by its Boltzmann factor at 300 K, or is left out if it's over 0.04 eV away and flat in some direction. A polaron's mass is the conductivity mass times the factor that Feynman's whole solution gives for the ellipsoid that best fits its band."]}, "run_times": {"this_property": ["r²SCAN DFPT Γ-point phonons, permittivity and Born charges with their ground state (18 atoms, 75 k-points, further k-points of its own for the field's response): 27 s on 16 vCPUs (AMD EPYC).", "r²SCAN single point with band energies, 2 runs (18 atoms, 75 k-points): 7 s (bands at 49 k-points) and 13 s (bands at 98 k-points) on 16 vCPUs (AMD EPYC).", "r²SCAN single point with band energies (18 atoms, 75 k-points, bands at 1 k-point): 10 s on 4 vCPUs (AMD EPYC).", "Together these used 13 vCPU-minutes."]}}